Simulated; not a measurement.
{"formula": "Ba3Ta6Si4O26", "space_group": "P-62m", "property": "second-order optical susceptibility", "method": {"name": "r²SCAN perturbation theory to third order, for the electrons at low frequency with the ions held", "program": "The DFT code, with our own scripts for the figures over directions", "known_error": "In our tests on 17 crystals with gaps over 1.5 eV in r²SCAN, a main entry was typically 15% from the one measured with infrared light and at worst 3 times it, in NaNO₂, and small entries were far rougher."}, "notes": ["The response has local fields but no excitons, and keeps r²SCAN's own gap, which is about 3.6 eV on its k-mesh, though a mesh can miss the band edges.", "d is half of χ⁽²⁾, in Voigt's notation with x along a and z along c. Symmetry, and Kleinman's at low frequency, gives the entries that aren't listed, and all change sign in the inverted crystal.", "A powder's d is Kurtz and Perry's root mean square over orientations, which ignores phase matching. The largest d is a size, without its sign.", "Miller's ratio is the powder's d over the cube of the mean linear susceptibility.", "The values leave out spin–orbit coupling.", "The remaining notes are on the crystal's structure and ground state.", "In a wide-gap oxide of Ti, V, Nb, Ta, Mo or W, the gap in r²SCAN is typically 0 to 15% below the measured edge of absorption, by our tests."], "values": {"powder_d_pm_per_V": 0.55, "largest_d_with_pump_and_harmonic_polarised_alike_pm_per_V": 0.79, "light_polarised_for_that_d": "along a", "d_pm_per_V": {"d11": 0.79}, "refractive_indices_for_light_polarised": {"across c": 1.909, "along c": 2.048}, "miller_ratio_pm_per_V": 0.024}, "structure": {"cell": {"a": 9.034, "c": 7.737}, "sites": [["Ba", "3f", 0.3972, 0, 0], ["Ta", "6i", 0.7618, 0, 0.256], ["Si", "4h", "1/3", "2/3", 0.2933], ["O", "2d", "1/3", "2/3", 0.5], ["O", "3f", 0.773, 0, 0], ["O", "3g", 0.7197, 0, 0.5], ["O", "6i", 0.1786, 0, 0.2676], ["O", "12l", 0.1826, 0.6948, 0.2151]], "relaxed_in": "r²SCAN", "starting_structure": "a measured one from the Crystallography Open Database"}, "ground_state": {"method": "r²SCAN", "program": "dft", "energy_above_hull_meV_per_atom": 0, "magnetic_order": "none"}, "run_times": {"this_property": ["r²SCAN DFPT Raman tensors and χ⁽²⁾ with their ground state (39 atoms, 2×2×2 k-mesh, 3×3×3 k-mesh for the density and further k-points of its own for the field's response): 5.0 min on 16 vCPUs (AMD EPYC)."]}}